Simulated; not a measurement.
{"formula": "C10H11ClO3", "space_group": "Cc", "property": "spin–orbit splittings at the band edges", "method": {"name": "r²SCAN with spin–orbit coupling", "program": "dft", "known_error": "In our tests on 11 semiconductors with no atom heavier than tellurium, r²SCAN's split-off energies were typically 5% under the measured ones (in Carrier and Wei, arXiv:cond-mat/0403409), while its gaps are usually too narrow, and its spin splittings have had only one test against measurement (Sakano et al., arXiv:1205.3005)."}, "notes": ["The bands, and so the gap, were made self-consistent with spin–orbit coupling, with no atom moved.", "Coordinates of k are in the reciprocal axes of the conventional cell.", "The remaining notes are on the crystal's structure and ground state.", "In a crystal of molecules, the gap in r²SCAN+rVV10 was typically 35 to 45% narrower than by G₀W₀ in our tests."], "values": {"r²SCAN_gap_without_the_coupling_eV": 4.2, "r²SCAN_gap_with_the_coupling_eV": 4.2, "valence_top_at": "near k = (0.33, 1, 0)", "conduction_bottom_at": "near k = (0.52, 0.02, −0.26)", "valence_spin_splitting_meV": 0, "conduction_spin_splitting_meV": 0}, "structure": {"cell": {"a": 4.97, "b": 24.25, "c": 7.803, "beta": 105.79}, "sites": [["C", "4a", 0, 0.0791, 0], ["C", "4a", 0.0532, 0.2477, 0.5704], ["C", "4a", 0.0316, 0.1242, 0.1144], ["C", "4a", 0.1351, 0.0794, 0.8649], ["C", "4a", 0.1509, 0.4008, 0.9416], ["C", "4a", 0.1974, 0.1692, 0.0935], ["C", "4a", 0.2538, 0.4169, 0.7834], ["C", "4a", 0.2952, 0.2624, 0.1312], ["C", "4a", 0.3023, 0.1232, 0.8443], ["C", "4a", 0.3353, 0.1681, 0.9598], ["H", "4a", 0.0003, 0.3671, 0.9098], ["H", "4a", 0.1114, 0.2109, 0.5083], ["H", "4a", 0.0783, 0.4253, 0.6671], ["H", "4a", 0.1117, 0.0444, 0.7757], ["H", "4a", 0.1195, 0.2747, 0.0189], ["H", "4a", 0.2272, 0.2608, 0.6815], ["H", "4a", 0.3237, 0.3902, 0.0565], ["H", "4a", 0.331, 0.2936, 0.2352], ["H", "4a", 0.4134, 0.123, 0.7427], ["H", "4a", 0.3877, 0.4534, 0.8143], ["H", "4a", 0.3684, 0.4553, 0.5129], ["O", "4a", 0.2193, 0.2128, 0.2073], ["O", "4a", 0.4118, 0.3708, 0.7511], ["O", "4a", 0.5013, 0.2103, 0.9353], ["Cl", "4a", 0.4755, 0.0411, 0.5038]], "relaxed_in": "r²SCAN+rVV10", "starting_structure": "a measured one from the Crystallography Open Database"}, "ground_state": {"method": "r²SCAN+rVV10", "program": "dft", "energy_above_hull_meV_per_atom": 250, "magnetic_order": "none"}, "notes_on_the_results": {"notes": ["Without the coupling, neither edge is a threefold level that lies clear of the other bands, so no split-off energy is given.", "Spins at the valence edge: the band's two branches lie within 1 meV of each other. The edge is a valley away from the k-points at which time reversal makes them meet, so it has no linear coefficient.", "Spins at the conduction edge: the band's two branches lie within 1 meV of each other. The edge is a valley away from the k-points at which time reversal makes them meet, so it has no linear coefficient.", "The remaining notes are on the crystal's structure and ground state.", "Its volume ends 9% smaller than in the measured structure from which it began. The calculation leaves out thermal and zero-point expansion."]}, "run_times": {"this_property": ["r²SCAN single point, 2 runs (50 atoms): 15 s (36 k-points) and 36 s (135 k-points) on 16 vCPUs (Intel Xeon).", "r²SCAN single point with band energies, 3 runs (50 atoms, 36 k-points): from 14 s (bands at 10 k-points) to 51 s (bands at 84 k-points) on 16 vCPUs (Intel Xeon), summing to 1.7 min.", "r²SCAN+SOC single point with band energies (50 atoms, 36 k-points, with a search for the band edges over many further k-points): 2.4 min on 16 vCPUs (Intel Xeon).", "Together these used 79 vCPU-minutes."]}}